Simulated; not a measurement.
{"formula": "CuTaF6", "space_group": "R-3", "property": "Seebeck coefficient against doping and temperature", "of": {"carriers": "electrons"}, "method": {"name": "Boltzmann equation at a constant relaxation time, on HSE06's bands with spin–orbit coupling, as our own script fitted them to its levels and r²SCAN's", "program": "The DFT code and BoltzTraP2 26.3.1", "known_error": "In our only tests with gaps over 1 eV in r²SCAN, on three oxides and TiCoSb, whose gaps reach 2.2 eV, it fell short of all 14 measured coefficients, typically by a third."}, "notes": ["BoltzTraP2 interpolated the bands from 87 k-points that symmetry leaves distinct, and misses further points near the edges by about 1 meV.", "Each mass is that of one parabolic band with as many electrons and the same conductivity or Seebeck coefficient.", "The values without an axis are for grains of all orientations side by side.", "While one sign of carrier conducts, the coefficient depends on how the relaxation time changes with energy, and not on its length. The second set of values has scattering in proportion to the density of states, which in doped crystals missed measurements by more, nearly always falling short, and sometimes had the wrong sign.", "Doping only moves the Fermi level in the static crystal's bands, which is crude at 10²¹ per cm³. Phonon drag and polarons are left out, and whether the crystal can be so doped or so heated isn't calculated.", "The remaining notes are on the crystal's structure and ground state.", "r²SCAN puts Cu's and Ag's filled d levels too high, so such a compound's gap is typically 1 to 2 eV too narrow, and can close."], "caution": "Some of these results are doubtful; see the notes after them.", "structure": {"cell": {"a": 5.181, "c": 14.445}, "sites": [["Cu", "3a", 0, 0, 0], ["Ta", "3b", 0, 0, 0.5], ["F", "18f", 0.0219, 0.3772, 0.2438]], "relaxed_in": "r²SCAN", "starting_structure": "a calculated one from the Alexandria database"}, "values": {"net_doping_per_cm3": [1e+18, 1e+19, 1e+20, 1e+21], "seebeck_coefficient_microvolt_per_K": {"300 K": [-846, -648, -450, -251], "600 K": [-882, -684, -485, -285], "900 K": [-893, -695, -496, -296]}, "seebeck_coefficient_with_scattering_by_density_of_states_microvolt_per_K": {"300 K": [-829, -631, -433, -242], "600 K": [-875, -677, -478, -279], "900 K": [-889, -690, -492, -292]}, "seebeck_coefficient_by_axis_microvolt_per_K": {"a": {"300 K": [-852, -653, -455, -256], "600 K": [-882, -683, -485, -285], "900 K": [-892, -693, -495, -294]}, "c": {"300 K": [-807, -609, -410, -214], "600 K": [-883, -685, -486, -289], "900 K": [-905, -706, -508, -309]}}, "conductivity_over_relaxation_time_1e18_per_ohm_m_s": {"300 K": [0.002, 0.02, 0.2, 1.9], "600 K": [0.0013, 0.013, 0.13, 1.3], "900 K": [0.00097, 0.0096, 0.096, 0.94]}, "conductivity_over_relaxation_time_by_axis_1e18_per_ohm_m_s": {"a": {"300 K": [0.0026, 0.026, 0.26, 2.5], "600 K": [0.0018, 0.018, 0.18, 1.7], "900 K": [0.0013, 0.013, 0.13, 1.3]}, "c": {"300 K": [0.00068, 0.0068, 0.067, 0.6], "600 K": [0.00039, 0.0039, 0.039, 0.37], "900 K": [0.0003, 0.003, 0.03, 0.29]}}, "fermi_level_above_the_conduction_band_bottom_eV": {"300 K": [-0.2, -0.14, -0.08, -0.02], "600 K": [-0.45, -0.33, -0.21, -0.09], "900 K": [-0.71, -0.54, -0.36, -0.17]}, "conductivity_mass_in_electron_masses": {"300 K": [14, 14, 14, 15], "600 K": [21, 21, 21, 22], "900 K": [29, 29, 29, 30]}, "seebeck_mass_in_electron_masses": {"300 K": [15, 15, 15, 15], "600 K": [10, 10, 10, 9.7], "900 K": [7.4, 7.4, 7.3, 7.1]}, "highest_power_factor_over_relaxation_time_1e10_W_per_m_K2_s": {"300 K": 12, "600 K": 10, "900 K": 8.2}, "doping_at_that_power_factor_per_cm3": {"300 K": 1e+21, "600 K": 1e+21, "900 K": 1e+21}, "seebeck_coefficient_at_that_power_factor_microvolt_per_K": {"300 K": -251, "600 K": -285, "900 K": -296}, "gap_of_these_bands_eV": 2.69}, "ground_state": {"method": "r²SCAN", "program": "dft", "energy_above_hull_meV_per_atom": 55, "magnetic_order": "none"}, "notes_on_the_results": {"notes": ["The electrons are so heavy that they may hop rather than move in bands, which the calculation assumes.", "The bands are r²SCAN's, corrected by a fit to HSE06's own levels at 51 k-points. Near the edges the fit misses a point that is left out of it by about 1 meV, on average.", "The bands have a gap of 2.69 eV, against a gap of 1.25 eV in r²SCAN with spin–orbit coupling.", "Within 0.3 eV of their bottom, the conduction bands have minima at the zone-boundary point k = (0, 0.5, 1) (3 valleys) and at the zone-boundary point k = (0.5, 0, 0.5) (one valley, 0.11 eV higher). Here k is in the reciprocal axes of the conventional cell. Valleys with a barrier of under 15 meV between them count as one.", "The highest power factor is sought among the dopings of 10¹⁷ to 10²¹ per cm³ that give the coefficient the carriers' own sign, and leave the Fermi level within 0.5 eV of the gap. At 300, 600 and 900 K it is still rising at one of those limits."]}, "run_times": {"this_property": ["r²SCAN+SOC single point with band energies, 2 runs (8 atoms, 98 k-points): 10 s (bands at 79 k-points) and 12 s (bands at 60 k-points) on 16 vCPUs (Intel Xeon).", "r²SCAN+SOC single point with band energies (8 atoms, 98 k-points, bands at 10 k-points): 19 s on 4 vCPUs (Intel Xeon).", "Gaussian-process model of a hybrid's correction to the bands, 3 runs: 1 s each on 4 vCPUs (AMD EPYC), summing to 3 s.", "HSE06+SOC single point with band energies, 2 runs (8 atoms, 50 k-points, light settings): 45 s (bands at 18 k-points) and 49 s (bands at 23 k-points) on 16 vCPUs (AMD EPYC).", "BoltzTraP2, band interpolation and Boltzmann transport (8 atoms, 8 bands, 87 irreducible k-points): 6 s on 4 vCPUs (AMD EPYC).", "BoltzTraP2, band interpolation and search for valleys (8 atoms, 8 bands, 87 irreducible k-points): 2 s on 4 vCPUs (AMD EPYC).", "Together these used 33 vCPU-minutes."]}}